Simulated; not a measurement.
{"formula": "KEuSiS4", "space_group": "P2_1", "property": "relaxed structure and ground state", "method": {"name": "PBE+D3", "program": "dft", "in_general": "The crystal is relaxed with density functional theory in a plane-wave PAW code, using PBE+D3, with spin. That is PBE, a GGA functional, with the D3(BJ) correction for dispersion forces. DFT starts from a learned potential's guess (PET-MAD or PET-OMat) where that lies near the starting structure, and from the starting structure too where the guess goes far. A few collinear magnetic orders are tried wherever a moment survives, and the relaxation keeps the starting symmetry unless such an order lowers it. All this is at 0 K, for perfectly ordered crystals, without zero-point energy, spin–orbit coupling or a Hubbard U.", "caveats": ["The ground state's runs didn't search the filling of the open d or f shell, so a state of lower energy, perhaps with a gap, may have been missed."]}, "caution": "Some of these results are doubtful; see the notes after them.", "structure": {"cell": {"a": 6.478, "b": 6.488, "c": 8.579, "beta": 108.39}, "sites": [["K", "2a", 0.2213, 0, 0.4327], ["Eu", "2a", 0.2685, 0.0251, 0.9466], ["Si", "2a", 0.2861, 0.4868, 0.1856], ["S", "2a", 0.0911, 0.4461, 0.9363], ["S", "2a", 0.0937, 0.4844, 0.3423], ["S", "2a", 0.474, 0.7489, 0.766], ["S", "2a", 0.4843, 0.7559, 0.2191]], "relaxed_in": "PBE+D3", "starting_structure": "a measured one from the Crystallography Open Database", "before_relaxation": {"space_group": "P2_1", "cell": {"a": 6.426, "b": 6.582, "c": 8.566, "beta": 107.83}, "sites": [["K", "2a", 0.2251, 0, 0.434], ["Eu", "2a", 0.2701, 0.02, 0.9493], ["Si", "2a", 0.2835, 0.4871, 0.18], ["S", "2a", 0.0858, 0.441, 0.9343], ["S", "2a", 0.0884, 0.4863, 0.3355], ["S", "2a", 0.4795, 0.751, 0.7733], ["S", "2a", 0.4811, 0.7504, 0.2095]]}}, "values": {"volume_Å3_per_atom": 24.44, "density_g_per_cm3": 3.37, "formation_energy_eV_per_atom": -1.361, "band_gap_eV": 0.0, "magnetic_order": "ferromagnetic", "net_spin_moment_μB_per_formula_unit": 6.0, "largest_atomic_spin_moment_μB": 6.36}, "measured": ["Measured at 170 K: a = 6.426 Å, b = 6.582 Å, c = 8.566 Å and β = 107.83° (Evenson and Dorhout, Inorganic Chemistry, 2001; COD 4319634). The relaxed volume is 0.8% smaller. In the measured cell, the relaxed fractional coordinates put every atom within 0.09 Å of its measured place."], "notes_on_the_results": {"notes": ["Relaxed KEuSiS₄: space group P2_1, 14 atoms in the primitive cell, 24.44 Å³ per atom, 3.37 g/cm³", "Neighbours: K has 8 S at 3.19 to 3.47 Å. Eu has 7 S at 2.84 to 2.95 Å [2 more S at 3.92 to 3.98 Å]. Si has 4 S (1 at 2.10, 2 at 2.13 and 1 at 2.14 Å) [SiS₄ tetrahedron, angles 101 to 114°]. S1 has 1 Si at 2.13 Å, 2 Eu at 2.86 and 2.95 Å and 1 K at 3.19 Å. S2 has 1 Si at 2.10 Å, 1 Eu at 2.84 Å and 3 K (1 at 3.22, 1 at 3.28 and 1 at 3.47 Å). S3 and S4 have 1 Si at 2.13 to 2.14 Å, 2 Eu at 2.87 to 2.95 Å and 2 K at 3.25 to 3.42 Å. The shortest Eu–Si distance is 3.42 Å and K–Si 3.78 Å.", "Formation energy: −1.361 eV per atom, from bcc K (space group Im-3m), bcc Eu (space group Im-3m, antiferromagnetic in PBE+D3), Si (space group Fd-3m) and orthorhombic S₈ (space group Fddd).", "A moment of about 6 μB marks Eu as trivalent, or nearly so. The real trivalent ion has no moment in its ground state, since its orbital moment, which is left out here, cancels its spin. PBE+D3 also puts its one empty majority-spin 4f level at or just above the Fermi level, which closes any real gap or makes it far too narrow.", "Magnetism: undecided, since the lowest states are too close to rank with confidence. One has opposed spins and no net moment, and the results here are for another, which is ferromagnetic, with a net moment of 6.00 μB per formula unit (μ₀M = 0.409 T). The moments within atomic spheres, whose radii are about 0.4 of each atom's shortest bond and so grow with it, are Eu 6.36, S1 −0.06, S2 −0.05, S3 −0.08, S4 −0.09 μB.", "This is the lowest state found from 11 collinear starts. On the structure relaxed from parallel spins, rougher runs with fewer k-points give the states these energies in meV per Eu, by the share of Eu–Eu pairs that are opposed: parallel, 0; none at 4.32 Å, none at 5.05 Å and all at 8.03 Å, +3.0; 1/4 at 4.32 Å, 1/4 at 5.05 Å and 1/4 at 8.03 Å, +14.0; none at 4.32 Å, all at 5.05 Å and none at 8.03 Å, +15.4; all at 4.32 Å, none at 5.05 Å and all at 8.03 Å, +27. With the full k-points, and relaxed only where that promised a gain, the best other state lies 3.0 meV per Eu higher. The list leaves out further states, from +17.3 up.", "Band gap (PBE+D3): none, as the valence and conduction bands overlap, by at least 0.21 eV. The density of states at the Fermi level, averaged over about 0.1 eV, is 0.80 per eV per atom. Its spin polarisation is 97%, in favour of the majority spin. It is a half-metal: the minority spin has a gap of 3.23 eV, with the Fermi level 0.07 eV above the gap's lower edge. But PBE puts europium's filled 4f states too high, which often closes a gap, and makes what is said of the two spins unreliable. The electrons here nearly fill whole bands, so the real crystal may well be a semiconductor."], "on_the_method": {"caveats": ["A moment of about 6 μB marks Eu as trivalent, or nearly so. The real trivalent ion has no moment in its ground state, since its orbital moment, which is left out here, cancels its spin. PBE+D3 also puts its one empty majority-spin 4f level at or just above the Fermi level, which closes any real gap or makes it far too narrow.", "The density of states at the Fermi level, averaged over about 0.1 eV, is 0.80 per eV per atom. Its spin polarisation is 97%, in favour of the majority spin. It is a half-metal: the minority spin has a gap of 3.23 eV, with the Fermi level 0.07 eV above the gap's lower edge. But PBE puts europium's filled 4f states too high, which often closes a gap, and makes what is said of the two spins unreliable."]}}, "run_times": {"this_calculation": ["PBE+D3 single point, 4 runs (14 atoms, spin-polarised): from 29 s (24 k-points) to 43 s (96 k-points, light settings) on 4 vCPUs (Intel Xeon), summing to 2.5 min.", "PBE+D3 single point, 15 runs (spin-polarised): from 14 s (14 atoms, 120 k-points, light settings) to 72 s (28 atoms, 48 k-points, light settings) on 16 vCPUs, summing to 7.9 min.", "PBE+D3 relaxation (14 atoms, 120 k-points, spin-polarised, 7 steps): 82 s on 16 vCPUs (Intel Xeon).", "PBE+D3 single point with band energies, 2 runs (14 atoms, 280 k-points, spin-polarised): 70 s (bands at 16 k-points) and 73 s (bands at 216 k-points) on 16 vCPUs.", "s-dftd3, D3 dispersion energies at several volumes (14 atoms): 1 s on 4 vCPUs (Intel Xeon).", "Together these used 3.3 vCPU-hours."]}}